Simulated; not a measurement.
{"formula": "MnRuRh4", "space_group": "P4/mmm", "property": "plasma frequency and Fermi velocity", "method": {"name": "r²SCAN", "program": "The DFT code and BoltzTraP2 26.3.1", "known_error": "In our tests on 28 metals, its plasma frequencies missed the measured ones by 13% in the median and were mostly too high, most of all in the magnets Fe and FeSn, at 1.7 and 2.6 times the measured."}, "notes": ["BoltzTraP2 interpolated the bands from 3099 irreducible k-points. The sums over the Fermi surface are at 300 K, without spin–orbit coupling. The plasma frequency is Drude's, unscreened. All electrons are taken to have one mean free path λ, which isn't calculated. Correlations that make electrons heavier are left out.", "These are the figures of the magnetic order that is given, and can change much with that order.", "The remaining notes are on the crystal's structure and ground state.", "r²SCAN can give a metal moments that are too large, or that the real one lacks, and can choose the wrong order."], "structure": {"cell": {"a": 2.694, "c": 11.24}, "sites": [["Mn", "1a", 0, 0, 0], ["Ru", "1d", 0.5, 0.5, 0.5], ["Rh", "2g", 0, 0, 0.3346], ["Rh", "2h", 0.5, 0.5, 0.1614]], "relaxed_in": "r²SCAN", "starting_structure": "a calculated one from the Alexandria database"}, "values": {"plasma_frequency_eV": 4.85, "rms_fermi_velocity_1e5_m_per_s": 3.43, "resistivity_times_mean_free_path_1e-16_ohm_m2": 7.87, "lowest_plasma_frequency_eV": 2.39, "highest_plasma_frequency_eV": 5.69, "resistivity_times_mean_free_path_along_best_axis_1e-16_ohm_m2": 5.76, "resistivity_times_mean_free_path_along_worst_axis_1e-16_ohm_m2": 29.1}, "ground_state": {"method": "r²SCAN", "program": "dft", "energy_above_hull_meV_per_atom": 33, "magnetic_order": "antiferromagnetic"}, "notes_on_the_results": {"notes": ["The plasma frequency is 5.69 eV in the ab plane and 2.39 along c, with a root mean square of 4.85. On their own k-mesh, these sums have 1.04 states per eV and atom at the Fermi level.", "The resistivity times λ is 5.76 × 10⁻¹⁶ Ω m² in the ab plane and 29.1 along c, with a harmonic mean of 7.87."]}, "run_times": {"this_property": ["r²SCAN single point with band energies, 38 runs (24 atoms, 324 k-points, spin-polarised): from 41 s (bands at 40 k-points) to 4.2 min (bands at 207 k-points) on 16 vCPUs, summing to 72 min.", "BoltzTraP2, band interpolation and Boltzmann transport, 6 runs (24 atoms, 58 bands): from 5 s (40 irreducible k-points) to 97 s (3,099 irreducible k-points) on 4 vCPUs (AMD EPYC), summing to 2.7 min.", "Together these used 19 vCPU-hours."]}}